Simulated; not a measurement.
{"formula": "CaPb2UO6", "space_group": "P2_1/c", "property": "relaxed structure and formation energy", "method": {"name": "r²SCAN", "program": "dft", "known_error": "On compounds of Pa to Cm in our tests, with or without rVV10, it missed over 50 measured formation enthalpies by 0.07 to 0.08 eV per atom and 147 volumes by 2.2% on average."}, "notes": ["A learned potential took the relaxation's first steps, and DFT finished it. No distortion of lower symmetry was looked for, except any that an order of spins or orbitals brings, so the crystal may be unstable against one.", "The values with spin–orbit coupling rest on a further run, with no atom moved. All the others leave it out. With Pa to Cm we haven't tested the coupling's effect on the formation energy against measurement, and it can differ much between functionals and between programs.", "The hull is built from a list of measured and predicted phases of these elements, in the same method. Most of those were relaxed by a learned potential and then loosely by DFT, which in a few left the potential's cell as it was.", "In our tests the cohesive energies of Th to Cm missed by up to 1 eV per atom.", "Without spin–orbit coupling, which lowers free atoms of Tl, Pb, Bi and Po, the cohesive energy is too high.", "A label such as O1 counts that element's sites, in the structure's order.", "The formation energy is relative to fcc Ca, fcc Pb, α-U and O₂ molecules.", "Our list of phases has no other structure of this formula, so none was compared.", "Uranium has no stable isotope, so this crystal is radioactive.", "Where empty 5f levels set the gap, that in r²SCAN can be far narrower than a hybrid functional's, and we haven't tested it against measurement.", "With spin–orbit coupling a gap in r²SCAN is usually too narrow, so it needn't be nearer the real one than the gap without."], "values": {"formation_energy_eV_per_atom": -2.525, "energy_above_hull_meV_per_atom": 61, "cohesive_energy_eV_per_atom": 5.55, "band_gap_eV": 1.91, "gap_is_direct": true, "least_direct_gap_eV": 1.91, "density_g_per_cm3": 8.32, "volume_Å3_per_atom": 15.73, "magnetic_order": "none", "formation_energy_with_spin_orbit_eV_per_atom": -2.488, "band_gap_with_spin_orbit_eV": 1.69, "least_direct_gap_with_spin_orbit_eV": 1.72, "dimensions_of_bonding": 3, "is_polar": false, "nearest_neighbours_Å": {"U–O": 2.01, "Ca–O": 2.33, "Pb–O": 2.38}, "neighbours": {"Ca": "6 O (2 at 2.33, 2 at 2.34 and 2 at 2.41 Å) [CaO₆ octahedron, angles 82 to 98°]", "Pb": "6 O at 2.38 to 2.90 Å [1 more O at 3.11 Å]", "U": "6 O (2 at 2.01, 2 at 2.11 and 2 at 2.17 Å) [UO₆ octahedron, angles 86 to 94°]", "O1": "1 U at 2.11 Å, 1 Ca at 2.33 Å and 2 Pb at 2.54 and 2.55 Å", "O2": "1 U at 2.01 Å, 1 Ca at 2.41 Å and 2 Pb at 2.78 and 2.90 Å", "O3": "1 U at 2.17 Å, 1 Ca at 2.34 Å and 2 Pb at 2.38 and 2.57 Å"}, "shortest_distances_of_other_pairs_Å": {"Ca–Pb": 3.43, "Pb–U": 3.5}, "lowest_mixture_of_other_formulas": [{"formula": "CaUO4", "space_group": "R-3m", "share_of_atoms": 0.6, "formation_energy_eV_per_atom": -3.479, "structure_is_from": "the Materials Project"}, {"formula": "PbO", "space_group": "P4/nmm", "share_of_atoms": 0.4, "formation_energy_eV_per_atom": -1.248, "structure_is_from": "the Materials Project"}], "energy_above_that_mixture_meV_per_atom": 61}, "structure": {"cell": {"a": 5.872, "b": 6.17, "c": 10.459, "beta": 123.87}, "sites": [["Ca", "2a", 0, 0, 0], ["Pb", "4e", 0.2437, 0.0493, 0.731], ["U", "2d", 0.5, 0, 0.5], ["O", "4e", 0.1674, 0.1692, 0.4771], ["O", "4e", 0.279, 0.727, 0.4518], ["O", "4e", 0.355, 0.0441, 0.2601]], "relaxed_in": "r²SCAN", "before_relaxation": {"source": "a calculated one from the Materials Project", "space_group": "P2_1/c", "cell": {"a": 5.957, "b": 6.24, "c": 10.536, "beta": 124.37}, "sites": [["Ca", "2a", 0, 0, 0], ["Pb", "4e", 0.2401, 0.0456, 0.7295], ["U", "2d", 0.5, 0, 0.5], ["O", "4e", 0.168, 0.1707, 0.4748], ["O", "4e", 0.2716, 0.7287, 0.446], ["O", "4e", 0.3553, 0.047, 0.2624]]}}, "notes_on_the_results": {"notes": ["Through its 6 O, Ca shares faces with 2 Pb, and corners with 6 Pb and 6 U. Through its 6 O, Pb shares a face with 1 Ca, edges with 1 Pb and 2 U, and corners with 3 Ca, 4 Pb (Pb–O–Pb 100 to 115°) and 2 U. Through its 6 O, U shares edges with 4 Pb, and corners with 6 Ca and 4 Pb.", "The relaxed crystal is itself among the listed phases, one from the Materials Project, and the Materials Project or the COD lists a sample in its space group.", "No moments survive from a start with parallel spins.", "The band gap is direct, at Γ. The conduction bands are as low at a point near k = (0, 0.24, 0), to within 0.01 eV. Here k is in the reciprocal axes of the conventional cell."]}, "run_times": {"relaxation_and_ground_state": ["r²SCAN single point, 2 runs (20 atoms): 14 s (24 k-points) and 58 s (36 k-points, spin-polarised) on 4 vCPUs (AMD EPYC).", "r²SCAN single point (20 atoms, 126 k-points): 12 s on 16 vCPUs (AMD EPYC).", "r²SCAN relaxation (20 atoms, 36 k-points, 16 steps): 84 s on 16 vCPUs (AMD EPYC).", "r²SCAN single point with band energies, 2 runs (20 atoms, 36 k-points): 10 s (bands at 35 k-points) and 16 s (bands at 91 k-points) on 16 vCPUs (AMD EPYC).", "r²SCAN+SOC single point with band energies, 2 runs (20 atoms, 24 k-points): 64 s (bands at 14 k-points) and 12 min (with a search for the band edges over many further k-points) on 16 vCPUs (AMD EPYC).", "Together these used 4.1 vCPU-hours."]}}